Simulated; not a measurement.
{"formula": "Rb2UCl5F", "space_group": "Cm", "property": "Bader charges", "method": {"name": "r²SCAN+U (U = 1 eV on uranium), with Bader's analysis of the density", "program": "our DFT code", "known_error": "In our tests on over 100 crystals, our DFT code's and VASP's mean charges of an element differed by 0.01 e in the median, and by about 0.3 e at most, in perchlorates, where our DFT code's match a calculation with all the electrons."}, "notes": ["A Bader charge is not an oxidation state: in a salt it's usually smaller, and in an alloy it also counts how the atoms share the space.", "Our own script averages the atoms' charges, and gives any maximum of the density on a bond between two like atoms of a non-metal or metalloid to those atoms.", "The values leave out spin–orbit coupling.", "The remaining notes are on the crystal's structure and ground state.", "The ground state's moments on uranium are the spins alone, without the orbital moments that spin–orbit coupling brings. The real moments on uranium, and their order, may be quite different, or they may vanish.", "An order of f orbitals can distort a crystal far more here than it really does.", "In our tests on UO₂, CeO₂ and CeF₃, the gap in r²SCAN+U was about 1 to 3 eV too narrow (against the measured gaps in Chen and Kaltsoyannis, J. Phys. Chem. C 126, 11426, 2022; Lukens et al., Chemical Science, 2023; and Itoh et al., Journal of Luminescence, 2009).", "With spin–orbit coupling a gap in r²SCAN+U is usually too narrow, so it needn't be nearer the real one than the gap without.", "r²SCAN+U can choose the wrong magnetic order, or give one to a crystal that really has none."], "caution": "The crystal's structure or ground state is in some doubt; see the notes after the results.", "structure": {"cell": {"a": 12.477, "b": 7.518, "c": 7.631, "beta": 127.58}, "sites": [["Rb", "2a", 0, 0, 0], ["Rb", "2a", 0.4946, 0, 0.5264], ["U", "2a", 0.2456, 0, 0.7817], ["Cl", "2a", 0.504, 0, 0.9674], ["Cl", "4b", 0.2096, 0.2453, 0.4994], ["Cl", "4b", 0.2888, 0.2488, 0.0659], ["F", "2a", 0.0446, 0, 0.6657]], "relaxed_in": "r²SCAN+U (U = 1 eV on uranium)", "starting_structure": "a calculated one from the Alexandria database"}, "values": {"mean_charges_e": {"Rb": 0.9, "U": 2.49, "Cl": -0.71, "F": -0.72}, "mean_basin_volumes_Å3": {"Rb": 30.1, "U": 18.6, "Cl": 35.6, "F": 19.7}}, "ground_state": {"method": "r²SCAN+U", "program": "our DFT code", "energy_above_hull_meV_per_atom": 26, "magnetic_order": "ferromagnetic", "kind_of_order_is_decided_in_this_method": false}, "notes_on_the_results": {"notes": ["The basins leave out 3% of the cell, where the density is under 0.001 electrons per bohr³.", "The remaining notes are on the crystal's structure and ground state.", "The crystal's relaxation moved far from the starting structure.", "The crystal's relaxation began in space group I4mm with 9 atoms in the primitive cell, and didn't keep that symmetry.", "The magnetic order is undecided, since the lowest states are too close to rank with confidence. The spins lie 7.3 Å or more apart and hardly couple, so they would be paramagnetic at all but the lowest temperatures."]}, "run_times": {"this_property": ["Our DFT code, r²SCAN+U single point with Bader charges (9 atoms, 144 k-points, spin-polarised): 23 s on 16 vCPUs (AMD EPYC)."]}}